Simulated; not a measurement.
{"formula": "Y2TeSe", "space_group": "R3m", "property": "Bader charges", "method": {"name": "r²SCAN+rVV10, with Bader's analysis of the density", "program": "our DFT code", "known_error": "In our tests on over 100 crystals, our DFT code's and VASP's mean charges of an element differed by 0.01 e in the median, and by about 0.3 e at most, in perchlorates, where our DFT code's match a calculation with all the electrons."}, "notes": ["Sites are numbered by element in the order of the structure's list, and are given only where an element's atoms differ by 0.05 e or more.", "A Bader charge is not an oxidation state: in a salt it's usually smaller, and in an alloy it also counts how the atoms share the space.", "Our own script averages the atoms' charges, and gives any maximum of the density on a bond between two like atoms of a non-metal or metalloid to those atoms.", "Electrons between the atoms, as in an electride, count as an atom's unless the density has a maximum there.", "The values leave out spin–orbit coupling."], "caution": "The crystal's structure or ground state is in some doubt; see the notes after the results.", "structure": {"cell": {"a": 4.091, "c": 21.738}, "sites": [["Y", "3a", 0, 0, 0], ["Y", "3a", 0, 0, 0.1876], ["Te", "3a", 0, 0, 0.4261], ["Se", "3a", 0, 0, 0.5963]], "relaxed_in": "r²SCAN+rVV10", "starting_structure": "a calculated one from the Alexandria database"}, "values": {"mean_charges_e": {"Y": 1.61, "Te": -1.44, "Se": -1.78}, "charges_of_unlike_sites_e": {"Y1": 1.68, "Y2": 1.53}, "mean_basin_volumes_Å3": {"Y": 17.3, "Te": 38.9, "Se": 31.6}}, "ground_state": {"method": "r²SCAN+rVV10", "program": "our DFT code", "energy_above_hull_meV_per_atom": 15, "magnetic_order": "none"}, "notes_on_the_results": {"notes": ["The remaining notes are on the crystal's structure and ground state.", "The crystal lies 15 meV per atom above another structure of this formula, one built by analogy with a form of Y₂CTe, in space group P6_3/mmc."]}, "run_times": {"this_property": ["Our DFT code, r²SCAN+rVV10 single point with Bader charges (4 atoms, 2,048 k-points): 25 s on 4 vCPUs (AMD EPYC)."]}}